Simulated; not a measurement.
{"step": "Al(N(CH3)2)2I* → Al(N(CH3)2)2* + I*", "face": "D0₂₃-ZrAl₃(110)", "about": "Part of a network of reactions for the thermal atomic layer deposition of ZrAl3 on itself. The slab was cut from the crystal at rev-vdW-DF2's lattice (a = 4.007, c = 17.296 Å), and is 8.6 Å thick, with its lowest 57% of atoms held and Al outermost. In rev-vdW-DF2 it had the lowest surface energy of 26 endings of 5 low-index faces that aren't polar, each in its smallest cell, at chemical potentials midway between those of the film's equilibria with its two neighbouring solids. In rev-vdW-DF2's tests of this slab with Cl, CO and an adatom, a finer k-mesh than the energies' moved an energy of adsorption by up to 0.03 eV (1.9%), a wider cell (where the site was the same) by 0.01 eV (0.7%), and more held layers by 0.05 eV (3.6%), where the percentages are of those energies' mean size. The film is taken to be this form of the crystal, though it may grow in another, or be amorphous.", "method": "Plane-wave PAW DFT in our DFT code. rev-vdW-DF2 made the structures and vibrations, from starts that learned potentials proposed, and r²SCAN+rVV10, optB88-vdW and RPBE are single points on those structures. optB88-vdW is close kin to rev-vdW-DF2, so their agreement shows little, and RPBE has no dispersion, so it binds large fragments too weakly. A star marks what is adsorbed. Each fragment is alone in its cell on a clean face, where a film that grows is crowded and rough. Energies are electronic, with no zero-point energy unless they say so. The slab is Al66Zr18, with its lowest 48 atoms held, in a cell of 1.47 nm² by 25 Å, with a dipole correction. Its k-mesh is 2×2 shifted for structures and 3×3 shifted for energies, which are extrapolated from a Gaussian smearing of 0.2 eV. Each energy had a search for lower electronic states. rev-vdW-DF2's also tested for a magnet, and the other methods have spin only where it found one. Wavenumbers are with the slab held still, so by the reduced mass the stretch of a bond to one of its atoms is too low, by up to about half where that atom is much the lighter. Reactants and products are each at their lowest found, and apart, from runs that aren't among those timed here. Free molecules and solids were relaxed in rev-vdW-DF2 too, in cells and meshes of their own, and each method has one cutoff for them and the slab. Atoms count as bonded within 1.22 times the sum of their covalent radii plus 0.1 Å, and hollows of different stacking aren't told apart.", "search": "The learned potential PET-MAD began 18 scans and 40 guesses with the bonds half made, and refined the lowest, which it also tried at 24 other places. Another learned potential climbed from 32 copies of the lowest tops. DFT tried 3 of the lowest paths, and a lower one may exist. Moves between sites and conformers are taken to be faster than the step. One calculator jumped between all these structures, which is the likely cause of any warning on its trajectory's energy.", "known_errors": ["Against 15 barriers of small molecules on Ru, Rh, Ir and NiAl, derived from measurements (three are those of functionals that match molecular beams, one of them RPBE), the mean absolute error was 0.41 eV (46% of the mean size) in rev-vdW-DF2, 0.50 (55%) in r²SCAN+rVV10, 0.35 (39%) in optB88-vdW and 0.16 (18%) in RPBE. On average rev-vdW-DF2 put the 7 from the gas 0.56 eV (77%) too low, the 5 splittings on the surface 0.29 eV (31%) too low and the 3 recombinations 0.28 eV (22%) too high. In rev-vdW-DF2, 29 differences between them of over 0.2 eV (0.87 on average) were 58% off, and 86% had the right sign. So rev-vdW-DF2 missed our pass mark (0.2 eV and 25%, with differences under 50% off and 85% right in sign). RPBE met it. Trends between faces are barely tested. No measured case had a halogen, a precursor or a large ligand, or was on Mo or a silicide.", "In all 26 whole reactions that were checked against tabulated enthalpies (of metal halides, carbonyls and RuO₄), all four methods put the way from the gaseous precursor to the film too far uphill, by a mean 1.6 to 1.9 eV a molecule (47% to 57% of the mean size). Their spread doesn't show this error, and how it's shared among the steps is unknown.", "A random 162 steps were searched again on PET-MAD alone, about three times as hard and from another seed. In rev-vdW-DF2 its top was over 0.1 eV lower (about 14% of a typical barrier) in 24, and that much higher in 11. Only 10 of the lower ones were converged saddles that lead to the products, and those were at most 0.5 eV lower.", "As a test of the program alone, VASP made r²SCAN+rVV10 single points on the same structures for 1099 steps of smaller fragments without spin. Its barriers differed from our DFT code's by a mean 0.004 eV (0.6% of their mean size), and by at most 0.03."], "outcome": "The top is a saddle that was converged on DFT's forces, with a negative curvature along its mode. DFT relaxations from its two sides gave the structures before and after it. Those could stop at 0.05 eV/Å, so either may be a shelf and no true minimum.", "top_above_the_reactants_eV": {"rev-vdW-DF2": 0.32, "r²SCAN+rVV10": 0.36, "optB88-vdW": 0.35, "RPBE": 0.28, "range": "0.08 eV, 24% of their mean size (0.04 eV without RPBE)"}, "top_above_the_free_molecule_eV": {"rev-vdW-DF2": -2.78, "r²SCAN+rVV10": -2.91, "optB88-vdW": -2.76, "RPBE": -1.23, "range": "1.68 eV, 69% of their mean size (0.15 eV without RPBE)", "signs": "agree"}, "reaction_energy_eV": {"rev-vdW-DF2": -0.08, "r²SCAN+rVV10": -0.05, "optB88-vdW": -0.03, "RPBE": -0.32, "range": "0.29 eV, 242% of their mean size (0.05 eV without RPBE)", "signs": "too near zero to tell"}, "rates": {"about": "By transition-state theory, at kT/h over the highest in free energy of the top and the two sides, with no tunnelling, diffusion or count of equivalent paths. Where two fragments meet, a constant is per site, and is to be multiplied by both coverages. The adsorbate's atoms vibrate harmonically on a rigid slab, with imaginary modes and those under 50 cm⁻¹ raised to that, which understates the entropy of what is loosely bound.", "°C": [200, 300, 400], "forward": {"rev-vdW-DF2_zero_point_change_to_the_top_eV": -0.02, "rev-vdW-DF2_prefactor_over_the_top_at_300_°C_per_s": "3.2e+12", "log10_rate_constant_per_s": {"rev-vdW-DF2": [9.3, 9.9, 10.3], "r²SCAN+rVV10": [8.9, 9.5, 10.0], "optB88-vdW": [8.9, 9.6, 10.0], "RPBE": [9.7, 10.2, 10.6], "range": [0.8, 0.7, 0.6], "range_without_RPBE": [0.4, 0.4, 0.3]}}, "backward": {"rev-vdW-DF2_zero_point_change_to_the_top_eV": 0.02, "rev-vdW-DF2_prefactor_over_the_top_at_300_°C_per_s": "4.9e+11", "log10_rate_constant_per_s": {"rev-vdW-DF2": [7.2, 8.0, 8.5], "r²SCAN+rVV10": [7.1, 7.9, 8.5], "optB88-vdW": [7.4, 8.1, 8.6], "RPBE": [5.1, 6.2, 7.0], "range": [2.3, 1.9, 1.6], "range_without_RPBE": [0.3, 0.2, 0.1]}}, "from_the_gas": {"about": "Of an ideal gas that is trapped at every collision, and then either leaves or takes this step, on 15 sites a nm².", "collisions_per_site_and_s_at_10_Pa": [5200.0, 4700.0, 4400.0], "log10_chance_per_collision": {"rev-vdW-DF2": [0.0, 0.0, 0.0], "r²SCAN+rVV10": [0.0, 0.0, 0.0], "optB88-vdW": [0.0, 0.0, 0.0], "RPBE": [0.0, 0.0, 0.0], "range": [0.0, 0.0, 0.0], "range_without_RPBE": [0.0, 0.0, 0.0]}}}, "in_rev-vdW-DF2": {"apart": {"Al(N(CH3)2)2I*": "Al to 2 Al and 1 Zr; N to 1 Al (×2)", "Al(N(CH3)2)2*": "Al to 4 Al and 1 Zr; N to 1 Al (×2)", "I*": "I to 2 Al"}, "along_the_path": {"before": {"eV_against_the_top_on_the_structures_mesh": -0.31, "parting_Al1–I20_Å": 2.64, "bonded": "Al to 2 Al and 1 Zr; N to 1 Al (×2)"}, "top": {"eV_against_the_top_on_the_structures_mesh": 0.0, "parting_Al1–I20_Å": 3.41, "bonded": "Al to 3 Al and 1 Zr; N to 1 Al (×2); I to 1 Al"}, "after": {"eV_against_the_top_on_the_structures_mesh": -0.16, "parting_Al1–I20_Å": 4.43, "bonded": "Al to 3 Al and 1 Zr; N to 1 Al (×2); I to 2 Al"}}, "at_the_top": {"bonds_to_the_slab_Å": {"Al1–Al(s)": [2.68, 2.79, 3.04], "Al1–Zr(s)": [2.77], "N6–Al(s)": [2.12], "N15–Al(s)": [2.06], "I20–Al(s)": [2.83]}, "own_bonds_Å": {"Al1–N6": 1.98, "C2–N6": 1.48, "N6–C7": 1.48, "Al1–N15": 1.99, "C11–N15": 1.48, "N15–C16": 1.48}, "bader_charge_e": -1.36, "bader_charges_e": {"Al1": 1.12, "C2": 0.3, "N6": -1.49, "C7": 0.28, "C11": 0.29, "N15": -1.5, "C16": 0.29, "I20": -0.68}, "work_function_eV": {"clean": 4.21, "with_it": 3.64}, "d_band_centre_of_the_bonded_atoms_when_clean_eV": 1.24, "largest_move_of_a_slab_atom_Å": 0.21, "wavenumbers_cm-1": "45i 38 77 81 90 114 138 157 162 188 198 223 234 253 257 273 284 351 357 359 403 432 503 514 875 888 1009 1017 1071 1074 1081 1090 1130 1132 1193 1203 1381 1384 1404 1410 1414 1417 1429 1432 1438 1448 1454 1457 2877 2885 2903 2905 2938 2940 2957 2959 2962 2996 3015 3043", "structure_Å": "Al1 0.00 0.00 1.25; C2 2.68 -0.15 2.76; H3 2.99 0.80 2.31; H4 2.30 0.04 3.78; H5 3.57 -0.79 2.84; N6 1.66 -0.83 1.93; C7 1.41 -2.16 2.54; H8 2.31 -2.79 2.47; H9 0.58 -2.68 2.04; H10 1.13 -2.05 3.60; C11 0.78 2.47 2.61; H12 1.00 2.11 3.62; H13 1.66 2.34 1.97; H14 0.58 3.56 2.68; N15 -0.40 1.77 2.04; C16 -1.55 2.08 2.92; H17 -2.48 1.70 2.50; H18 -1.41 1.64 3.93; H19 -1.64 3.18 3.03; I20 -2.92 -1.19 2.53; Zr(s) -0.36 -0.32 -1.48; Al(s) -0.86 2.26 0.09; Al(s) -2.78 0.11 0.02; Al(s) 2.27 -0.92 -0.10"}}, "notes": ["No barrier was sought between the gas and its adsorbed state."], "run_times": ["a search for a fragment's poses with the learned potential PET-MAD (104 atoms): 610 s on 16 vCPUs (Intel Xeon).", "a search for a step's saddles with the learned potential PET-MAD (104 atoms): 1,048 s on 16 vCPUs (Intel Xeon).", "rev-vdW-DF2 search for a saddle and its ends in our DFT code, with the learned potential PET-MAD choosing the steps, 2 runs (104 atoms): 542 to 554 s each on 16 vCPUs (Intel Xeon).", "rev-vdW-DF2 relaxation of a slab in our DFT code (84 atoms): 34 s on 16 vCPUs (Intel Xeon).", "rev-vdW-DF2 single point on a slab in our DFT code, with a search for lower electronic states, 3 runs (84 to 104 atoms): 63 to 323 s each on 16 vCPUs (AMD EPYC, Intel Xeon).", "r²SCAN+rVV10 single point on a slab in our DFT code, with a search for lower electronic states, 2 runs (84 to 104 atoms): 99 to 234 s each on 16 vCPUs (AMD EPYC, Intel Xeon).", "optB88-vdW single point on a slab in our DFT code, with a search for lower electronic states, 2 runs (84 to 104 atoms): 56 to 63 s each on 16 vCPUs (AMD EPYC).", "RPBE single point on a slab in our DFT code, with a search for lower electronic states, 2 runs (84 to 104 atoms): 31 to 35 s each on 16 vCPUs (AMD EPYC).", "searches for saddles and their ends with a learned potential, and not DFT (104 atoms): 44 s on one shared H100.", "rev-vdW-DF2 force constants of an adsorbate by finite differences in our DFT code, 4 runs (104 atoms): 343 to 1,637 s each on 16 vCPUs (AMD EPYC, Intel Xeon)."]}